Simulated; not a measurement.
{"formula": "Ba2FeV2O8(OH)", "space_group": "P2_1/m", "property": "infrared spectrum", "method": {"name": "r²SCAN+U (U = 2.5 eV on Fe and 1 eV on V), from the harmonic vibrations at Γ and the Born charges, with those charges from Berry phases, and with the electronic permittivity in HSE06", "program": "dft", "known_error": "In our tests of r²SCAN on 200 measured infrared and Raman lines of 41 crystals, half of the frequencies were within 1.6% and nine in ten within 7%, soft ones worst, but no intensity was compared with a measurement; none of those tests was on a magnet."}, "notes": ["In our tests HSE06's electronic permittivity was 5% below the measured one in MnO, and 7 to 25% below PBEsol+U's in four oxides.", "By symmetry, the optical modes are 26Ag + 16Bg, seen in Raman spectra alone; and 18Au + 27Bu, seen in infrared spectra alone.", "Only a few kinds of bond are examined in naming a mode's motion, so it may also stretch others.", "The lines are at their harmonic, transverse frequencies, and a negative one is imaginary. Stability away from Γ wasn't calculated. Intensities are areas, averaged over directions and for a mole of the formula as it's written. A relative one has the largest as 100, and is null where symmetry forbids the line. Brackets give the direction of the field that is absorbed. Only the main shares of the kinetic energy are given.", "Harmonic stretches of bonds to H lie several per cent above the real ones.", "The remaining notes are on the crystal's structure and ground state.", "In our tests on oxides, the gap in r²SCAN with a U missed measured ones by 0.5 eV on average, and was about as often too wide as too narrow.", "r²SCAN+U can choose the wrong magnetic order, or give one to a crystal that really has none."], "caution": "Some of these results are doubtful; see the notes after them.", "values": {"infrared_active_lines": 45, "strongest_line_cm-1": 3331, "its_intensity_km_per_mol": 2469, "total_intensity_km_per_mol": 13480, "highest_polar_longitudinal_frequency_cm-1": 3356, "lines": [{"frequency_cm-1": -13, "symmetry": "Au (∥ b)", "relative_intensity": 0, "raman_active": false, "kinetic_energy": "Ba 60%, O 37%"}, {"frequency_cm-1": 44, "symmetry": "Bg", "relative_intensity": null, "raman_active": true, "kinetic_energy": "Ba 86%"}, {"frequency_cm-1": 76, "symmetry": "Ag", "relative_intensity": null, "raman_active": true, "kinetic_energy": "Ba 81%"}, {"frequency_cm-1": 79, "symmetry": "Bu (⊥ b)", "relative_intensity": 0, "raman_active": false, "kinetic_energy": "Ba 63%, O 26%"}, {"frequency_cm-1": 82, "symmetry": "Bg", "relative_intensity": null, "raman_active": true, "kinetic_energy": "Ba 82%"}, {"frequency_cm-1": 83, "symmetry": "Au (∥ b)", "relative_intensity": 5, "raman_active": false, "kinetic_energy": "Ba 47%, O 31%"}, {"frequency_cm-1": 92, "symmetry": "Ag", "relative_intensity": null, "raman_active": true, "kinetic_energy": "Ba 89%"}, {"frequency_cm-1": 95, "symmetry": "Au (∥ b)", "relative_intensity": 0, "raman_active": false, "kinetic_energy": "O 72%, V 19%"}, {"frequency_cm-1": 97, "symmetry": "Ag", "relative_intensity": null, "raman_active": true, "kinetic_energy": "Ba 97%"}, {"frequency_cm-1": 102, "symmetry": "Bu (⊥ b)", "relative_intensity": 0, "raman_active": false, "kinetic_energy": "Ba 56%, O 21%"}, {"frequency_cm-1": 114, "symmetry": "Bu (⊥ b)", "relative_intensity": 10, "raman_active": false, "kinetic_energy": "Ba 55%, O 27%"}, {"frequency_cm-1": 118, "symmetry": "Ag", "relative_intensity": null, "raman_active": true, "kinetic_energy": "Ba 47%, O 32%, V 21%"}, {"frequency_cm-1": 122, "symmetry": "Au (∥ b)", "relative_intensity": 1, "raman_active": false, "kinetic_energy": "Fe 49%, O 42%"}, {"frequency_cm-1": 126, "symmetry": "Au (∥ b)", "relative_intensity": 0, "raman_active": false, "kinetic_energy": "Fe 44%, O 29%, Ba 26%"}, {"frequency_cm-1": 131, "symmetry": "Ag", "relative_intensity": null, "raman_active": true, "kinetic_energy": "Ba 63%, O 22%"}, {"frequency_cm-1": 131, "symmetry": "Bg", "relative_intensity": null, "raman_active": true, "kinetic_energy": "O 63%, V 26%"}, {"frequency_cm-1": 131, "symmetry": "Bu (⊥ b)", "relative_intensity": 2, "raman_active": false, "kinetic_energy": "Ba 86%"}, {"frequency_cm-1": 145, "symmetry": "Ag", "relative_intensity": null, "raman_active": true, "kinetic_energy": "O 79%"}, {"frequency_cm-1": 148, "symmetry": "Bg", "relative_intensity": null, "raman_active": true, "kinetic_energy": "O 55%, V 35%"}, {"frequency_cm-1": 152, "symmetry": "Bu (⊥ b)", "relative_intensity": 8, "raman_active": false, "kinetic_energy": "O 40%, Ba 32%, V 22%"}, {"frequency_cm-1": 159, "symmetry": "Bu (⊥ b)", "relative_intensity": 4, "raman_active": false, "kinetic_energy": "O 49%, V 42%"}, {"frequency_cm-1": 164, "symmetry": "Au (∥ b)", "relative_intensity": 2, "raman_active": false, "kinetic_energy": "Fe 50%, O 44%"}, {"frequency_cm-1": 165, "symmetry": "Bg", "relative_intensity": null, "raman_active": true, "kinetic_energy": "O 81%"}, {"frequency_cm-1": 166, "symmetry": "Ag", "relative_intensity": null, "raman_active": true, "kinetic_energy": "V 50%, O 48%"}, {"frequency_cm-1": 172, "symmetry": "Ag", "relative_intensity": null, "raman_active": true, "kinetic_energy": "O 65%, V 32%"}, {"frequency_cm-1": 178, "symmetry": "Au (∥ b)", "relative_intensity": 4, "raman_active": false, "kinetic_energy": "O 82%"}, {"frequency_cm-1": 184, "symmetry": "Ag", "relative_intensity": null, "raman_active": true, "kinetic_energy": "O 68%, V 26%"}, {"frequency_cm-1": 188, "symmetry": "Bu (⊥ b)", "relative_intensity": 0, "raman_active": false, "kinetic_energy": "O 78%"}, {"frequency_cm-1": 194, "symmetry": "Bg", "relative_intensity": null, "raman_active": true, "kinetic_energy": "O 96%"}, {"frequency_cm-1": 201, "symmetry": "Au (∥ b)", "relative_intensity": 11, "raman_active": false, "kinetic_energy": "Fe 66%, O 29%"}, {"frequency_cm-1": 214, "symmetry": "Bu (⊥ b)", "relative_intensity": 0, "raman_active": false, "kinetic_energy": "O 71%, V 25%"}, {"frequency_cm-1": 227, "symmetry": "Bu (⊥ b)", "relative_intensity": 8, "raman_active": false, "kinetic_energy": "O 42%, Fe 40%, V 16%"}, {"frequency_cm-1": 228, "symmetry": "Bg", "relative_intensity": null, "raman_active": true, "kinetic_energy": "O 87%"}, {"frequency_cm-1": 234, "symmetry": "Ag", "relative_intensity": null, "raman_active": true, "kinetic_energy": "O 79%, V 18%"}, {"frequency_cm-1": 239, "symmetry": "Au (∥ b)", "relative_intensity": 1, "raman_active": false, "kinetic_energy": "O 76%, V 21%"}, {"frequency_cm-1": 244, "symmetry": "Bu (⊥ b)", "relative_intensity": 4, "raman_active": false, "kinetic_energy": "O 56%, Fe 30%"}, {"frequency_cm-1": 249, "symmetry": "Au (∥ b)", "relative_intensity": 0, "raman_active": false, "kinetic_energy": "O 66%, Fe 24%"}, {"frequency_cm-1": 262, "symmetry": "Bg", "relative_intensity": null, "raman_active": true, "kinetic_energy": "O 95%"}, {"frequency_cm-1": 278, "symmetry": "Ag", "relative_intensity": null, "raman_active": true, "kinetic_energy": "O 84%", "motion": "shifts OH groups"}, {"frequency_cm-1": 289, "symmetry": "Bu (⊥ b)", "relative_intensity": 6, "raman_active": false, "kinetic_energy": "Fe 64%, O 32%"}, {"frequency_cm-1": 291, "symmetry": "Bu (⊥ b)", "relative_intensity": 11, "raman_active": false, "kinetic_energy": "O 70%, Fe 26%"}, {"frequency_cm-1": 315, "symmetry": "Ag", "relative_intensity": null, "raman_active": true, "kinetic_energy": "O 95%"}, {"frequency_cm-1": 328, "symmetry": "Au (∥ b)", "relative_intensity": 0, "raman_active": false, "kinetic_energy": "O 94%"}, {"frequency_cm-1": 340, "symmetry": "Bg", "relative_intensity": null, "raman_active": true, "kinetic_energy": "O 96%"}, {"frequency_cm-1": 345, "symmetry": "Bu (⊥ b)", "relative_intensity": 3, "raman_active": false, "kinetic_energy": "O 83%"}, {"frequency_cm-1": 349, "symmetry": "Bg", "relative_intensity": null, "raman_active": true, "kinetic_energy": "O 98%"}, {"frequency_cm-1": 353, "symmetry": "Au (∥ b)", "relative_intensity": 0, "raman_active": false, "kinetic_energy": "O 90%"}, {"frequency_cm-1": 355, "symmetry": "Bu (⊥ b)", "relative_intensity": 8, "raman_active": false, "kinetic_energy": "O 79%"}, {"frequency_cm-1": 364, "symmetry": "Ag", "relative_intensity": null, "raman_active": true, "kinetic_energy": "O 90%"}, {"frequency_cm-1": 368, "symmetry": "Ag", "relative_intensity": null, "raman_active": true, "kinetic_energy": "O 83%, V 16%"}, {"frequency_cm-1": 376, "symmetry": "Au (∥ b)", "relative_intensity": 18, "raman_active": false, "kinetic_energy": "O 81%"}, {"frequency_cm-1": 378, "symmetry": "Bg", "relative_intensity": null, "raman_active": true, "kinetic_energy": "O 88%"}, {"frequency_cm-1": 381, "symmetry": "Bu (⊥ b)", "relative_intensity": 6, "raman_active": false, "kinetic_energy": "O 81%"}, {"frequency_cm-1": 383, "symmetry": "Ag", "relative_intensity": null, "raman_active": true, "kinetic_energy": "O 82%, V 17%"}, {"frequency_cm-1": 390, "symmetry": "Bg", "relative_intensity": null, "raman_active": true, "kinetic_energy": "O 90%"}, {"frequency_cm-1": 397, "symmetry": "Bu (⊥ b)", "relative_intensity": 0, "raman_active": false, "kinetic_energy": "O 84%"}, {"frequency_cm-1": 408, "symmetry": "Ag", "relative_intensity": null, "raman_active": true, "kinetic_energy": "O 94%"}, {"frequency_cm-1": 414, "symmetry": "Bu (⊥ b)", "relative_intensity": 0, "raman_active": false, "kinetic_energy": "O 77%, V 21%"}, {"frequency_cm-1": 421, "symmetry": "Au (∥ b)", "relative_intensity": 3, "raman_active": false, "kinetic_energy": "O 87%"}, {"frequency_cm-1": 423, "symmetry": "Au (∥ b)", "relative_intensity": 0, "raman_active": false, "kinetic_energy": "O 79%"}, {"frequency_cm-1": 432, "symmetry": "Ag", "relative_intensity": null, "raman_active": true, "kinetic_energy": "O 95%"}, {"frequency_cm-1": 439, "symmetry": "Bu (⊥ b)", "relative_intensity": 12, "raman_active": false, "kinetic_energy": "O 89%"}, {"frequency_cm-1": 456, "symmetry": "Ag", "relative_intensity": null, "raman_active": true, "kinetic_energy": "O 85%", "motion": "shifts OH groups"}, {"frequency_cm-1": 492, "symmetry": "Bg", "relative_intensity": null, "raman_active": true, "kinetic_energy": "O 86%"}, {"frequency_cm-1": 508, "symmetry": "Bu (⊥ b)", "relative_intensity": 6, "raman_active": false, "kinetic_energy": "O 64%, Fe 32%", "motion": "shifts OH groups"}, {"frequency_cm-1": 666, "symmetry": "Bu (⊥ b)", "relative_intensity": 52, "raman_active": false, "kinetic_energy": "O 71%, V 28%", "motion": "stretches V–O"}, {"frequency_cm-1": 695, "symmetry": "Ag", "relative_intensity": null, "raman_active": true, "kinetic_energy": "O 74%, V 25%", "motion": "stretches V–O"}, {"frequency_cm-1": 724, "symmetry": "Au (∥ b)", "relative_intensity": 43, "raman_active": false, "kinetic_energy": "O 63%, V 36%", "motion": "stretches V–O"}, {"frequency_cm-1": 761, "symmetry": "Bg", "relative_intensity": null, "raman_active": true, "kinetic_energy": "O 69%, V 31%", "motion": "stretches V–O"}, {"frequency_cm-1": 773, "symmetry": "Bu (⊥ b)", "relative_intensity": 53, "raman_active": false, "kinetic_energy": "O 79%, V 21%", "motion": "stretches V–O"}, {"frequency_cm-1": 813, "symmetry": "Ag", "relative_intensity": null, "raman_active": true, "kinetic_energy": "O 81%, V 17%", "motion": "stretches V–O"}, {"frequency_cm-1": 837, "symmetry": "Au (∥ b)", "relative_intensity": 49, "raman_active": false, "kinetic_energy": "O 65%, V 34%", "motion": "stretches V–O"}, {"frequency_cm-1": 841, "symmetry": "Bg", "relative_intensity": null, "raman_active": true, "kinetic_energy": "O 65%, V 34%", "motion": "stretches V–O"}, {"frequency_cm-1": 851, "symmetry": "Bu (⊥ b)", "relative_intensity": 23, "raman_active": false, "kinetic_energy": "O 48%, H 28%, V 24%", "motion": "stretches V–O"}, {"frequency_cm-1": 862, "symmetry": "Ag", "relative_intensity": null, "raman_active": true, "kinetic_energy": "O 64%, H 20%, V 16%", "motion": "stretches V–O"}, {"frequency_cm-1": 866, "symmetry": "Bu (⊥ b)", "relative_intensity": 39, "raman_active": false, "kinetic_energy": "O 54%, H 30%, V 16%", "motion": "stretches V–O"}, {"frequency_cm-1": 871, "symmetry": "Ag", "relative_intensity": null, "raman_active": true, "kinetic_energy": "H 62%, O 26%", "motion": "turns OH groups"}, {"frequency_cm-1": 881, "symmetry": "Ag", "relative_intensity": null, "raman_active": true, "kinetic_energy": "O 88%", "motion": "stretches V–O"}, {"frequency_cm-1": 884, "symmetry": "Bu (⊥ b)", "relative_intensity": 40, "raman_active": false, "kinetic_energy": "O 61%, H 21%, V 17%", "motion": "stretches V–O"}, {"frequency_cm-1": 888, "symmetry": "Ag", "relative_intensity": null, "raman_active": true, "kinetic_energy": "O 68%, V 31%", "motion": "stretches V–O"}, {"frequency_cm-1": 894, "symmetry": "Bu (⊥ b)", "relative_intensity": 3, "raman_active": false, "kinetic_energy": "O 83%, V 16%", "motion": "stretches V–O"}, {"frequency_cm-1": 914, "symmetry": "Bu (⊥ b)", "relative_intensity": 3, "raman_active": false, "kinetic_energy": "O 73%", "motion": "stretches V–O"}, {"frequency_cm-1": 926, "symmetry": "Ag", "relative_intensity": null, "raman_active": true, "kinetic_energy": "O 71%, V 22%", "motion": "stretches V–O"}, {"frequency_cm-1": 1007, "symmetry": "Bg", "relative_intensity": null, "raman_active": true, "kinetic_energy": "H 94%", "motion": "turns OH groups"}, {"frequency_cm-1": 1008, "symmetry": "Au (∥ b)", "relative_intensity": 4, "raman_active": false, "kinetic_energy": "H 93%", "motion": "turns OH groups"}, {"frequency_cm-1": 3331, "symmetry": "Bu (⊥ b)", "relative_intensity": 100, "raman_active": false, "kinetic_energy": "H 94%", "motion": "stretches O–H"}, {"frequency_cm-1": 3339, "symmetry": "Ag", "relative_intensity": null, "raman_active": true, "kinetic_energy": "H 94%", "motion": "stretches O–H"}]}, "structure": {"cell": {"a": 7.876, "b": 6.173, "c": 9.205, "beta": 113.13}, "sites": [["Ba", "2e", 0.2622, 0.25, 0.7533], ["Ba", "2e", 0.6783, 0.25, 0.589], ["Fe", "2a", 0, 0, 0], ["V", "2e", 0.0473, 0.25, 0.3345], ["V", "2e", 0.4369, 0.25, 0.1719], ["O", "2e", 0.1915, 0.25, 0.0479], ["O", "2e", 0.2703, 0.25, 0.4579], ["O", "2e", 0.5519, 0.25, 0.0521], ["O", "2e", 0.8225, 0.25, 0.9312], ["O", "2e", 0.9232, 0.25, 0.4461], ["O", "4f", 0.0053, 0.0144, 0.2191], ["O", "4f", 0.4986, 0.031, 0.2912], ["H", "2e", 0.7283, 0.25, 0.9767]], "relaxed_in": "r²SCAN+U (U = 2.5 eV on Fe and 1 eV on V)", "starting_structure": "a measured one from the Crystallography Open Database"}, "ground_state": {"method": "r²SCAN+U", "program": "dft", "energy_above_hull_meV_per_atom": 0, "magnetic_order": "antiferromagnetic"}, "notes_on_the_results": {"notes": ["The Born charges, as means over directions and each element's atoms, are 2.94 for Ba, 3.85 for Fe, 3.63 for V, −1.97 for O and 0.71 for H. A line's dipole needn't follow from the mean Born charges, since their principal values run from 3.01 to 4.90 for Fe, from −3.88 to −0.79 for O and from 0.27 to 1.55 for H.", "The lowest vibration at Γ, at 13i cm⁻¹, is too near zero to tell whether the crystal would distort."]}, "run_times": {"this_property": ["r²SCAN+U finite-difference Γ-point phonons with their ground state (30 atoms, 36 k-points, spin-polarised): 27 min on 16 vCPUs (AMD EPYC).", "r²SCAN+U single point with Berry-phase polarisation, 56 runs (30 atoms, 80 k-points, spin-polarised): 32 s to 1.8 min each on 16 vCPUs, summing to 52 min.", "HSE06 single point (30 atoms, 18 k-points, spin-polarised): 52 s on 16 vCPUs (AMD EPYC).", "HSE06 DFPT permittivity and Born charges with their ground state (30 atoms, 18 k-points, further k-points of its own for the field's response, spin-polarised): 9.5 min on 32 vCPUs (AMD EPYC).", "Together these used 26 vCPU-hours."]}}